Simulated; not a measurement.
{"kind": "the pinning of a ferroelectric domain wall by a point defect", "material": "ZrO₂", "phase": "the polar orthorhombic phase (Pca2₁), with its long axis a, its polar and spacer layers of oxygen stacked along b, and its polar axis c. Its non-polar parent is taken as the cubic fluorite", "condition": "on its own relaxed lattice", "wall": "180° wall on (100), with the tetragonal pattern kept and the polar layers in register", "domains": "B is A under the operation (−a,b,−c) about a cation's site of the cubic fluorite. The tetragonal pattern is the oxygen columns' alternating shift along a.", "route": "As the wall moves, each oxygen stays within its own tetrahedron of cations.", "defect": "Hf in place of Zr, neutral", "site": "at (0, 0, 0) of the non-polar parent's cell", "method": "Plane-wave PAW DFT at 0 K, with no applied field and no zero-point energy, in our DFT code, whose builds are named with the runs below. The main method is r²SCAN+rVV10, on whose forces the structures were relaxed. The periodic cell has 192 sites and two walls, and is 42 Å long. Its vectors are held at the clean cell's, midway through a step. The defect repeats every 7.2 Å along the wall, one to 51 Å², and every energy is for that area. One wall was put at 6 places, 2.6 Å apart. At each, the defect began on its own site, wherever the switching had carried that, and its diffusion wasn't searched. Deep in a domain the defect lies 11.9 Å or more from either wall. Each time DFT relaxed it, the learned potential PET-MAD then relaxed 11 shaken copies, and DFT tried the lowest other forms that it found, and those from the wall's other places, if any. PET-MAD also relaxed up to 8 starts each time with one nearby oxygen moved by about 1 Å. DFT tried up to three low forms from those, and any like forms from the other places, short of a hop, which lowered none of the structures. A wall's stated distance leaves out any slide or lean of under a fifth of a step. At its lowest place, the host's moves and any empty site count from a clean cell whose wall lies only about there, which can shift them by 0.1 Å or more. A climbing elastic band joins each place to the next. It began on the clean wall's path, and on another too where PET-MAD found a lower one from other orders of the moving rows. The values in r²SCAN, PBEsol, LDA and HSE06 are single points on the main method's structures, stretched to each one's own lattice, which tend to agree better than separate relaxations would. Our DFT code's energies are on a shifted 2×2×1 k-mesh, at a cutoff of 540 eV (510 in HSE06). Its search for lower electronic states was on for each of those points, which were closed shells, without spin.", "numerical_checks": "For 55 cases in AlN, GaN and ZnO, a cell of 1.5 or 2 times the area, with longer columns, changed 54 bindings by 0.012 eV on average (7% of their mean size, and 0.15 eV at most, though some under 0.04 eV rose by half or more), and one by 0.22 eV, or 46% (GaN's N vacancy with a charge of +3, which took another form in the wider cell). But the barrier through the defect, less the clean wall's, fell in 46 of the 47 that have one, on average by about 100% of its mean size, and in nine enough to change its sign. For three defects in PbTiO₃, at 2.25 times the area, those two changes were 27% and 87%. For six at HfO₂'s Pbca wall, at twice the area, they were 7% and 104%, and for a charged vacancy the second changed sign. At another of HfO₂'s (010) walls three bindings fell by 8 to 38%, most for a charged vacancy that had held the wall partway through a step. So barriers, and such bindings, hold only for the cell that is named. Other walls of fluorites, and the niobates, hadn't been compared so. In 16 cases VASP's bindings on the same structures differed by 4% on average. Three times as many shaken copies changed none of 15 defects in AlN, HfO₂ and PbTiO₃ by over 1 meV, but shakes can miss a lower form altogether. Only fluorites can have had such starts, and the method says if they did. ", "series": ["The 180° wall on (100), with the tetragonal pattern kept and the polar layers in register, moving so that each oxygen stays within its own tetrahedron of cations, in ZrO₂, on its own relaxed lattice, with a defect at (0, 0, 0) of the non-polar parent's cell, in a supercell of 192 sites, changing the defect", "The 180° wall on (100), with the tetragonal pattern kept and the polar layers in register, moving so that each oxygen stays within its own tetrahedron of cations, with Hf in place of a cation, neutral, at (0, 0, 0) of the non-polar parent's cell, in a supercell of 192 sites, changing the crystal"], "lab_check": "No measured wall energy, barrier or binding energy was found for HfO₂ or ZrO₂, so these values are unchecked. Of the first twelve 180° walls calculated in Hf₀.₅Zr₀.₅O₂, the main method's lowest is the one that is locally Pbca, which is the one that has been imaged (PMC8814215). That is a weak test, since earlier calculations agree. A preprint's line scans find more La at two of HfO₂'s walls than in the domains (arXiv:2603.15041), and our mark, set beforehand, was that La paired with a vacancy binds by over 0.05 eV at more than half of the walls. It does so at four of the six that were calculated, one of them by only 0.07 eV, and the other two give no binding, since the vacancy hops. That too is weak, as it tests only a sign, and our rule for telling a hop was settled after those runs.", "doubts": ["A free wall's step shifts one domain by 0.6 Å against the other. The fixed cell hinders that, which favours places midway through a step.", "Some of these results are doubtful; see the notes after them."], "frame": "The wall lies in the xy plane, with the domain A above it and B below, and a step moves it upwards, so that B grows. From the non-polar parent, A's cations are shifted against its anions towards +x, and B's towards −x, and at a 90° wall both towards +z as well. A row is a line of atoms along x.", "meanings": "The binding energy is how far the lowest of the wall's places lies below the defect deep in the domain that it prefers. It's about zero or negative for a defect that repels the wall. The highest climb is the largest rise from any place to a later one as the wall passes, where steps beyond those calculated are taken to have the clean barrier.", "binding_energy_eV": {"r²SCAN+rVV10": -0.001, "r²SCAN": -0.003, "PBEsol": -0.001, "LDA": 0.0, "HSE06": -0.002}, "energy_deep_in_B_less_that_deep_in_A_eV": {"r²SCAN+rVV10": 0.0, "r²SCAN": 0.0, "PBEsol": -0.001, "LDA": 0.0, "HSE06": 0.0}, "clean_wall's_barrier_eV": {"r²SCAN+rVV10": 0.171, "r²SCAN": 0.182, "PBEsol": 0.198, "LDA": 0.186, "HSE06": 0.21}, "barrier_of_the_step_through_the_defect_upwards_and_downwards_eV": {"r²SCAN+rVV10": [0.221, 0.22], "r²SCAN": [0.233, 0.233], "PBEsol": [0.244, 0.244], "LDA": [0.237, 0.236], "HSE06": [0.249, 0.25]}, "highest_climb_to_pass_the_defect_upwards_and_downwards_eV": {"r²SCAN+rVV10": [0.225, 0.225], "r²SCAN": [0.236, 0.236], "PBEsol": [0.248, 0.249], "LDA": [0.244, 0.243], "HSE06": [0.256, 0.256]}, "agreement": "Every method puts the defect's binding energy to the wall within 0.02 of zero. The methods agree on the sign of the barrier of the step through the defect, as the mean of its two directions, less the clean wall's, and span 24% of the largest value. The methods agree on the sign of the highest climb to pass the defect, in the harder direction, less the clean wall's barrier, and span 21% of the largest value.", "as_the_wall_passes": {"states": ["defect deep in A", "wall 6.6 Å below the defect", "top of band 1", "wall 3.9 Å below the defect", "top of band 2", "wall 1.3 Å below the defect", "top of band 3", "wall 1.3 Å above the defect", "top of band 4", "wall 3.9 Å above the defect", "top of band 5", "wall 6.6 Å above the defect", "defect deep in B"], "energies_eV": {"r²SCAN+rVV10": [0.0, 0.001, 0.171, 0.006, 0.179, 0.004, 0.225, 0.004, 0.179, 0.007, 0.17, 0.003, 0.0], "r²SCAN": [0.0, 0.003, 0.183, 0.007, 0.191, 0.003, 0.236, 0.003, 0.19, 0.007, 0.182, 0.003, 0.0], "PBEsol": [0.0, 0.0, 0.197, 0.004, 0.205, 0.004, 0.248, 0.004, 0.205, 0.006, 0.197, 0.002, -0.001], "LDA": [0.0, -0.001, 0.184, 0.003, 0.195, 0.006, 0.243, 0.007, 0.195, 0.007, 0.184, 0.003, 0.0], "HSE06": [0.0, 0.003, 0.212, 0.006, 0.219, 0.007, 0.256, 0.006, 0.218, 0.005, 0.211, 0.002, 0.0]}}, "in_r²SCAN+rVV10": {"clean_wall_energy_mJ_per_m2": 215, "single_domain": {"lattice_Å": {"a": 5.271, "b": 5.06, "c": 5.083}, "change_of_polarisation_as_the_wall_passes_by_Berry_phases_µC_per_cm2": 107.4}, "deep_in_A": {"Hf in place of Zr": {"distances_to_the_nearest_counter_ions_Å": [2.03, 2.11, 2.13, 2.14, 2.15, 2.23, 2.24, 3.27], "Bader_charge": 2.73}, "furthest_move_of_a_host_atom": "O, by 0.02 Å"}, "deep_in_B": {"Hf in place of Zr": {"distances_to_the_nearest_counter_ions_Å": [2.03, 2.11, 2.13, 2.14, 2.15, 2.23, 2.24, 3.28], "Bader_charge": 2.73}, "furthest_move_of_a_host_atom": "O, by 0.02 Å"}, "at_the_lowest_of_the_wall's_places": {"Hf in place of Zr": {"distances_to_the_nearest_counter_ions_Å": [2.03, 2.11, 2.12, 2.14, 2.15, 2.24, 2.26, 3.22], "Bader_charge": 2.73}, "furthest_move_of_a_host_atom": "O, by 0.02 Å"}}, "from_the_last_filled_level_to_the_first_empty_one_on_the_k-mesh_deep_in_A_deep_in_B_and_at_the_lowest_place_eV": {"r²SCAN+rVV10": [4.37, 4.4, 4.37], "HSE06": [5.52, 5.55, 5.52], "with_the_walls_and_no_defect": {"r²SCAN+rVV10": 4.37, "HSE06": 5.52}}, "structure_in_r²SCAN+rVV10": {"about": "The atoms within 3.9 Å of the defect at the lowest of the wall's places, in Å from it.", "atoms": ["Hf 0.000 0.000 0.000", "O 0.734 -1.673 -0.885", "O -1.269 0.986 -1.363", "O 1.266 1.345 1.041", "O -1.798 -1.016 0.544", "O 0.713 -1.019 1.755", "O -1.268 1.349 1.254", "O 1.258 0.993 -1.596", "O -1.800 -1.685 -2.064", "Zr -2.529 -0.027 2.309", "Zr 2.548 -0.028 2.309", "O 3.274 -1.020 0.552", "Zr -2.537 2.354 -0.324", "Zr 2.550 2.353 -0.318", "Zr 0.009 2.338 2.631", "Zr 0.006 2.381 -2.645", "O 0.742 3.377 -0.885", "Zr -2.532 -2.707 -0.318", "Zr 2.545 -2.706 -0.324", "Zr 0.002 -2.670 -2.646", "Zr 0.009 -2.720 2.631", "O 0.799 -1.031 -3.562", "Zr -2.528 -0.006 -2.955"]}, "notes_on_the_results": {"doubts": ["The clean barrier in this cell is 16% below that of the same wall in its narrowest cell, for equal areas."]}, "run_times": ["r²SCAN+rVV10 relaxation of the unit cell in our DFT code, with starts or steps proposed by the learned potential PET-MAD, and its Berry phases (12 atoms): 42 s on 8 vCPUs (AMD EPYC).", "r²SCAN+rVV10 relaxations and elastic bands of a clean wall in our DFT code, with starts or steps proposed by the learned potential PET-MAD and a rough term for long-range fields (96 atoms): 1,447 s on 16 vCPUs (Intel Xeon).", "r²SCAN+rVV10 single points in our DFT code, with a search for lower electronic states, 3 runs (96 to 192 atoms): 951 to 3,055 s each on 16 vCPUs (Intel Xeon).", "r²SCAN+rVV10 relaxations and elastic bands of the clean wall in the defect's cell, in our DFT code, with starts or steps proposed by the learned potential PET-MAD (192 atoms): 2,774 s on 32 vCPUs (Intel Xeon).", "r²SCAN+rVV10 relaxations of the defect with the wall at one place, in our DFT code, with starts or steps proposed by the learned potential PET-MAD, 8 runs (192 atoms): 152 to 572 s each on 16 vCPUs (AMD EPYC, Intel Xeon).", "r²SCAN+rVV10 relaxations in our DFT code, where the defect's forms at the wall's places differed, from each other's: 6 s on 16 vCPUs (Intel Xeon).", "a search by the learned potential PET-MAD for forms of the defect with one anion moved far, and r²SCAN+rVV10 relaxations in our DFT code of any low ones, 8 runs: 78 to 149 s each on 16 vCPUs (AMD EPYC, Intel Xeon).", "r²SCAN+rVV10 elastic bands of one step of the wall, in our DFT code, with starts or steps proposed by the learned potential PET-MAD, 5 runs (192 atoms): 811 to 1,562 s each on 16 vCPUs (AMD EPYC, Intel Xeon).", "r²SCAN relaxation of the unit cell in our DFT code, with starts or steps proposed by the learned potential PET-MAD, and its Berry phases (12 atoms): 49 s on 8 vCPUs (AMD EPYC).", "r²SCAN single points in our DFT code, with a search for lower electronic states, 2 runs (192 atoms): 1,492 to 3,277 s each on 16 vCPUs (AMD EPYC, Intel Xeon).", "PBEsol relaxation of the unit cell in our DFT code, with starts or steps proposed by the learned potential PET-MAD, and its Berry phases (12 atoms): 51 s on 8 vCPUs (AMD EPYC).", "PBEsol single points in our DFT code, with a search for lower electronic states, 2 runs (192 atoms): 254 to 525 s each on 16 vCPUs (Intel Xeon).", "LDA relaxation of the unit cell in our DFT code, with starts or steps proposed by the learned potential PET-MAD, and its Berry phases (12 atoms): 42 s on 8 vCPUs (AMD EPYC).", "LDA single points in our DFT code, with a search for lower electronic states, 2 runs (192 atoms): 568 to 853 s each on 16 vCPUs (AMD EPYC, Intel Xeon).", "HSE06 relaxation of the unit cell in our DFT code, with starts or steps proposed by the learned potential PET-MAD (12 atoms): 51 s on 8 vCPUs (AMD EPYC).", "HSE06 single points in our DFT code, with a search for lower electronic states, 2 runs (192 atoms): 2,935 to 7,460 s each on 32 vCPUs (AMD EPYC, Intel Xeon)."]}